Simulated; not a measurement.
{"fragment": "NH2NH", "formula": "H3N2", "covered_by": "CH2CHCH2*, 3 in the cell, or 2.9 a nm²", "face": "Ir(111)", "about": "Part of a network of reactions for the thermal atomic layer deposition of Ir on itself. The slab was cut from the crystal at rev-vdW-DF2's lattice (a = 3.859 Å), and is 11.1 Å thick, with its lowest 67% of atoms held. In rev-vdW-DF2's tests of this slab with Cl, CO and an adatom, a finer k-mesh than the energies' moved an energy of adsorption by up to 0.02 eV (1.0%), a wider cell (where the site was the same) by 0.05 eV (2.3%), and more held layers by 0.06 eV (2.9%), where the percentages are of those energies' mean size.", "method": "Plane-wave PAW DFT in our DFT code. rev-vdW-DF2 made the structures and vibrations, from starts that learned potentials proposed, and r²SCAN+rVV10, optB88-vdW and RPBE are single points on those structures. optB88-vdW is close kin to rev-vdW-DF2, so their agreement shows little. RPBE has no dispersion, so it binds large fragments too weakly, to the slab and to each other. A star marks what is adsorbed. Energies are electronic, with no zero-point energy unless they say so. PET-MAD ran with D3 dispersion. The slab is Ir96, with its lowest 64 atoms held, in a cell of 1.03 nm² by 27.5 Å, with a dipole correction. Its k-mesh is 2×2 shifted for structures and 3×3 shifted for energies, which are extrapolated from a Gaussian smearing of 0.2 eV. Each energy had a search for lower electronic states. rev-vdW-DF2's also tested for a magnet, and the other methods have spin only where it found one. In a bond or a structure the slab's atoms are marked (s) and the layer's (l), and z is from the slab's highest atom under the layer alone. Atoms count as bonded within 1.22 times the sum of their covalent radii plus 0.1 Å, and hollows of different stacking aren't told apart. Wavenumbers are with the slab held still, so by the reduced mass the stretch of a bond to one of its atoms is too low, by up to about half where that atom is much the lighter. The layer is held still too, so the stretch of a heavy atom's bond to one of its light atoms can be several times too low. The layer's copies are spectators, and whatever the equation names is added to them. Every structure has that same count, which stay whole on the slab but are arranged anew, and its energy is taken against the layer alone, as its own search arranged it, which needn't be the lowest way. What is added can squeeze the spectators into the rest of a small cell, which can cost more than on a wide face at this coverage. Only a metal atom that is added, bare or in a complex, may bond to spectators, and not if one of its ligands is their like. Any other bond to one counts as another species, and so as another step. Whether such a layer would form, or last at a process's temperature, isn't tested here.", "the_layer_alone_in_rev-vdW-DF2": {"copies_by_their_bonds": {"C to 1 Ir (×3)": 3}}, "known_errors": ["Against 9 binding energies of H, O and small molecules on Ru, Rh and Ir, derived from measurements, the mean absolute error was 0.33 eV (29% of the mean size) in rev-vdW-DF2, 0.49 (43%) in r²SCAN+rVV10, 0.33 (29%) in optB88-vdW and 0.29 (25%) in RPBE. In rev-vdW-DF2, all of them were too strong. RPBE's error is mostly that of NH₃ and two alkanes, which it binds too weakly or not at all. In rev-vdW-DF2, 7 differences between them of over 0.2 eV (0.61 on average) were 25% off, and 100% had the right sign. So rev-vdW-DF2 missed our pass mark (0.2 eV and 25%, with differences under 50% off and 85% right in sign). Trends between faces are barely tested. No measured case had a halogen, a precursor or a large ligand, or was on Mo or a compound.", "That check is of clean faces. Among spectators only two values were checked, water's binding among O on Ru and CO's barrier to burning among O on Rh (with 0.44 of a layer, against the measured 0.5), and the mean absolute error was 0.18 eV (20% of the mean size) in rev-vdW-DF2, 0.33 (37%) in r²SCAN+rVV10, 0.18 (21%) in optB88-vdW and 0.27 (30%) in RPBE. These are too few for a pass.", "A lower arrangement may exist. A fragment that is no step's reactant has seldom had such a start.", "Of 161 random states and tops on covered faces, a search twice as long from another seed found one lower by over 0.1 eV for 29 (18%), by 1.12 eV at most, and only a higher one for 25. It found one for 1 of the 2 that had none.", "In 14 random cases with no spin in the narrower cells, VASP's r²SCAN+rVV10 gave the saddles' heights over their two ends within 0.008 eV of this program's on average (1.0% of their mean size), and 0.04 eV at worst."], "search": "The learned potential PET-MAD relaxed 72 starts, and then 32 changes to the lowest. Some were set aside, as it bonded to a spectator (4 starts). Another learned potential relaxed the lowest again. DFT relaxed 5 of the proposed structures.", "reaction": "2 NH3(g) → NH2NH* + 1.5 H2(g)", "its_energy_eV": {"covered": {"rev-vdW-DF2": 0.86, "r²SCAN+rVV10": 0.88, "optB88-vdW": 1.01, "RPBE": 2.45, "range": "1.59 eV, 122% of their mean size (0.15 eV without RPBE)", "signs": "agree"}, "clean": {"rev-vdW-DF2": 0.34, "r²SCAN+rVV10": 0.27, "optB88-vdW": 0.41, "RPBE": 1.41}}, "rise_from_the_clean_face_eV": {"rev-vdW-DF2": 0.52, "r²SCAN+rVV10": 0.6, "optB88-vdW": 0.61, "RPBE": 1.04, "range": "0.52 eV, 75% of their mean size (0.09 eV without RPBE)", "signs": "agree"}, "in_rev-vdW-DF2": {"bonded": "N to 2 Ir; N to 1 Ir", "bonded_on_the_clean_face": "N to 2 Ir; N to 1 Ir", "bonds_to_the_slab_Å": {"N1–Ir(s)": [2.11, 2.12], "N3–Ir(s)": [2.14]}, "own_bonds_Å": {"N1–H2": 1.03, "N1–N3": 1.45, "N3–H4": 1.03, "N3–H5": 1.03}, "bader_charge_e": -0.16, "bader_charges_e": {"N1": -0.65, "H2": 0.37, "N3": -0.66, "H4": 0.39, "H5": 0.39}, "work_function_eV": {"the_layer_alone": 4.14, "with_it": 3.93}, "wavenumbers_cm-1": "214 261 359 405 509 678 740 894 1043 1195 1277 1535 3249 3270 3348", "to_the_nearest_spectators_Å": ["H2–H(l) 1.83", "H4–H(l) 2.03", "N3–H(l) 2.98"], "structure_Å": "N1 0.00 0.00 1.42; H2 -0.53 -0.33 2.24; N3 1.21 0.70 1.79; H4 1.00 1.56 2.32; H5 1.86 0.08 2.29; Ir(s) 0.43 -1.31 -0.18; Ir(s) -0.94 1.01 -0.20; Ir(s) 1.84 1.08 -0.22; H(l) -2.20 -1.01 2.51; H(l) 0.38 3.47 2.56; H(l) 3.74 2.21 2.22"}, "run_times": ["a search for a fragment's layers with the learned potential PET-MAD (152 atoms): 3,305 s on 16 vCPUs (AMD EPYC).", "anneals by molecular dynamics, and relaxations with a learned potential, and not DFT (120 atoms): 92 s on one shared H100.", "relaxations with a learned potential, and not DFT, 2 runs (120 to 125 atoms): 2 s each on one shared H100.", "rev-vdW-DF2 relaxation of a slab in our DFT code, 10 runs (120 to 125 atoms): 75 to 260 s each on 16 vCPUs (AMD EPYC).", "rev-vdW-DF2 single point on a slab in our DFT code, with a search for lower electronic states, 4 runs (120 to 125 atoms): 62 to 467 s each on 16 vCPUs (AMD EPYC).", "a search for a fragment's poses with the learned potential PET-MAD (101 atoms): 131 s on 16 vCPUs (AMD EPYC).", "a search for a fragment's poses among spectators with the learned potential PET-MAD (125 atoms): 433 s on 16 vCPUs (AMD EPYC).", "r²SCAN+rVV10 single point on a slab in our DFT code, with a search for lower electronic states, 2 runs (120 to 125 atoms): 332 to 615 s each on 16 vCPUs (AMD EPYC, Intel Xeon).", "optB88-vdW single point on a slab in our DFT code, with a search for lower electronic states, 2 runs (120 to 125 atoms): 81 to 192 s each on 16 vCPUs (AMD EPYC, Intel Xeon).", "RPBE single point on a slab in our DFT code, with a search for lower electronic states, 2 runs (120 to 125 atoms): 78 to 95 s each on 16 vCPUs (AMD EPYC).", "rev-vdW-DF2 force constants of an adsorbate by finite differences in our DFT code (125 atoms): 1,068 s on 16 vCPUs (Intel Xeon)."]}